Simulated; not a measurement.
{"formula": "MoCr2Rh5", "space_group": "I4/mmm", "property": "magnetic moments under pressure", "method": {"name": "r²SCAN, from cells of slightly less and more volume with the shape and atoms relaxed, at 0 K", "program": "dft", "known_error": "In our tests of r²SCAN on three strongly magnetic metals, the net moment's fall with pressure was within 12% of the measured one in two of them, but three times too small in YFe₂, and in 29 crystals whose d ln m/d ln V was 1 or more, another meta-GGA found no magnetic order in half, and typically differed by a factor of two in the rest."}, "notes": ["The remaining notes are on the crystal's structure and ground state.", "r²SCAN puts the magnetic metals Cr, Fe and Co too low in energy beside many of their compounds, so one that has been made can seem unstable, most of all where that element is among its competing phases.", "r²SCAN can give a metal moments that are too large, or that the real one lacks, and can choose the wrong order."], "values": {"log_moment_slope_with_log_volume": 1.47, "hydrostatic_bulk_modulus_GPa": 234}, "structure": {"cell": {"a": 5.42, "c": 7.509}, "sites": [["Mo", "2a", 0, 0, 0], ["Cr", "4c", 0, 0.5, 0], ["Rh", "2b", 0, 0, 0.5], ["Rh", "8f", 0.25, 0.25, 0.25]], "relaxed_in": "r²SCAN", "starting_structure": "a calculated one from the Alexandria database"}, "ground_state": {"method": "r²SCAN", "program": "dft", "energy_above_hull_meV_per_atom": 100, "magnetic_order": "antiferromagnetic"}, "notes_on_the_results": {"notes": ["With 2% less and more volume (steps of 0.02 in ln V), and the shape and atoms relaxed, in the same magnetic order, the pressure changes by +4.92 and −4.46 GPa, which is a bulk modulus of 234 GPa. Each 1% of volume changes a by 0.37% and c by 0.26%.", "The integral of the spin density's size, which is 0.85 μB per atom, changes by −3.02% when squeezed and by +2.87% when stretched, so d ln m/d ln V is 1.47."]}, "run_times": {"this_property": ["r²SCAN relaxation in a fixed cell, 5 runs (8 atoms, 9×9×9 k-mesh, spin-polarised, 1 step): 10 to 25 s each on 16 vCPUs, summing to 86 s."]}}